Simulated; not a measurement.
{"film": "amorphous In–Ga oxide (In:Ga = 1:2)", "defect": "none", "method": "Plane-wave PAW DFT in VASP 6.6.1, with the potentials In_d, Ga_d_GW, Zn, O and H, at 450 eV, in a periodic amorphous cell of about 72 metal atoms, made self-consistent at the one k-point (¼, ¼, ¼). Each run begins with a rough one in PBEsol, which in a charged cell gives a BRMIX warning, as it starts from neutral atoms. Every run is a single point at a structure that r²SCAN relaxed in our DFT code, in a cell that a learned potential had quenched. r²SCAN and LAK are meta-GGAs, and HSE06 is a screened hybrid. A quadrupole coupling, as NMR sees it, is C_Q = eQV_zz/h, where V_zz is the largest principal value in size of the electric field gradient at the nucleus, with the atoms at rest and no spin. η is that tensor's asymmetry, from 0 to 1, and near 1 the sign of C_Q means little. Q is 2.85783 for ²H, −25.58 for ¹⁷O, 772 for ¹¹⁵In, 107 for ⁷¹Ga and 122 for ⁶⁷Zn, in mb (Pyykkö, Mol. Phys. 116, 1328, 2018), the last good to 8%. The cores are frozen, so their polarisation is left out. Semicore r²SCAN frees the s and p shells under the metals' d shells, with their _sv_GW potentials at 520 eV. In, Ga and Zn count as bonded to O within 2.65, 2.35 and 2.5 Å, and to H within 2.45, 2.2 and 2.25, and H to O within 1.3.", "film's_making": "The film is modelled by 8 cubic, periodic and stoichiometric cells of 180 atoms, with no surface and no hydrogen of their own. A learned potential cooled each from a melt, at 10 K/ps from 1,900 to 700 K, at no pressure. r²SCAN relaxed the cells to zero pressure, though a cube keeps a shear stress of about 1 GPa, and aged them: it put a vacancy (neutral, and +2) or a proton at each O, or a hydride beside each metal atom, relaxed, undid that and relaxed again, and kept any form that was over 0.04 eV lower with no O–O or metal–metal bond. A wider search can still find lower ones. A sputtered or ALD film isn't made so, and its structure may differ.", "known_errors": "Against PySCF's r²SCAN with all electrons in 11 small molecules, the gradients at In, Ga and Zn were on average 10 to 12% too small with the usual potentials, and 2 to 4% with semicore ones, which free the next s and p shells. With either they were about 4% too small at O, and 3% too large at H. In four cells of amorphous InGaZnO₄, semicore potentials raised In's by 10%, Ga's by 9% and Zn's by 4%. No value here is corrected for that. In five defects' cells with the usual potentials, a cutoff of 600 eV or four k-points moved an element's in r²SCAN by under 1% on average. No larger cell was tried, and no second code has repeated a film.", "lab_check": "Against seven measured couplings of Zn, Ga and O in crystalline oxides and hydroxides, r²SCAN's median miss was 20%, which misses our bar of 15%, LAK's 20% and HSE06's 18%. r²SCAN's were 20 to 26% too small at three Ga, 43% at the one Zn, and up to 17% too large at three O. With semicore potentials, which we tried afterwards, its median miss was 18%. We found none at In or H, or in a film.", "summary_of": "Quadrupole couplings", "density_g/cm³": 5.82, "cells": 8, "the mean size of ¹¹⁵In's C_Q over a cell's atoms, in MHz": {"values": 8, "mean": {"r²SCAN": 220, "LAK": 218, "HSE06": 231, "semicore r²SCAN": 238}, "standard_deviation": {"r²SCAN": 12, "LAK": 12, "HSE06": 12, "semicore r²SCAN": 12}, "least": {"r²SCAN": 205, "LAK": 203, "HSE06": 217, "semicore r²SCAN": 224}, "most": {"r²SCAN": 240, "LAK": 238, "HSE06": 253, "semicore r²SCAN": 259}}, "the mean size of ¹⁷O's C_Q over a cell's atoms, in MHz": {"values": 8, "mean": {"r²SCAN": 4.5, "LAK": 4.22, "HSE06": 4.67, "semicore r²SCAN": 4.51}, "standard_deviation": {"r²SCAN": 0.17, "LAK": 0.15, "HSE06": 0.18, "semicore r²SCAN": 0.17}, "least": {"r²SCAN": 4.3, "LAK": 4.04, "HSE06": 4.47, "semicore r²SCAN": 4.31}, "most": {"r²SCAN": 4.81, "LAK": 4.5, "HSE06": 5.0, "semicore r²SCAN": 4.81}}, "the mean size of ⁷¹Ga's C_Q over a cell's atoms, in MHz": {"values": 8, "mean": {"r²SCAN": 17.0, "LAK": 17.1, "HSE06": 17.6, "semicore r²SCAN": 18.5}, "standard_deviation": {"r²SCAN": 0.8, "LAK": 0.8, "HSE06": 0.8, "semicore r²SCAN": 0.9}, "least": {"r²SCAN": 15.9, "LAK": 16.0, "HSE06": 16.4, "semicore r²SCAN": 17.2}, "most": {"r²SCAN": 18.8, "LAK": 18.9, "HSE06": 19.5, "semicore r²SCAN": 20.4}}}